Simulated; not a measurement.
{"formula": "Cu2PdSnS4", "space_group": "I-42m", "property": "plasma frequency and Fermi velocity", "method": {"name": "r²SCAN", "program": "The DFT code and BoltzTraP2 26.3.1", "known_error": "In our tests on 28 metals, its plasma frequencies missed the measured ones by 13% in the median and were mostly too high, most of all in the magnets Fe and FeSn, at 1.7 and 2.6 times the measured."}, "notes": ["BoltzTraP2 interpolated the bands from 153 irreducible k-points. The sums over the Fermi surface are at 300 K, without spin–orbit coupling. The plasma frequency is Drude's, unscreened. All electrons are taken to have one mean free path λ, which isn't calculated. Correlations that make electrons heavier are left out.", "These are the figures of the magnetic order that is given, and can change much with that order."], "caution": "The crystal's structure or ground state is in some doubt; see the notes after the results.", "structure": {"cell": {"a": 5.408, "c": 10.856}, "sites": [["Cu", "4d", 0, 0.5, 0.25], ["Pd", "2a", 0, 0, 0], ["Sn", "2b", 0, 0, 0.5], ["S", "8i", 0.2433, 0.2433, 0.1365]], "relaxed_in": "r²SCAN", "starting_structure": "a calculated one from the Alexandria database"}, "values": {"plasma_frequency_eV": 3.12, "rms_fermi_velocity_1e5_m_per_s": 3.21, "resistivity_times_mean_free_path_1e-16_ohm_m2": 17.7, "lowest_plasma_frequency_eV": 3.0, "highest_plasma_frequency_eV": 3.34, "resistivity_times_mean_free_path_along_best_axis_1e-16_ohm_m2": 16.1, "resistivity_times_mean_free_path_along_worst_axis_1e-16_ohm_m2": 18.7}, "ground_state": {"method": "r²SCAN", "program": "dft", "energy_above_hull_meV_per_atom": 120, "magnetic_order": "ferromagnetic", "kind_of_order_is_decided_in_this_method": false}, "notes_on_the_results": {"notes": ["The plasma frequency is 3.00 eV in the ab plane and 3.34 along c, with a root mean square of 3.12.", "The resistivity times λ is 18.7 × 10⁻¹⁶ Ω m² in the ab plane and 16.1 along c, with a harmonic mean of 17.7.", "The mean plasma frequency is 2.21 eV for the majority spin and 2.20 eV for the minority spin, which add in squares. In these sums the two spins have 0.37 and 0.35 states per eV and atom, with root-mean-square velocities of 3.17 and 3.24 × 10⁵ m/s. With one relaxation time, the current's spin polarisation is 1%, in favour of the majority spin.", "The remaining notes are on the crystal's structure and ground state.", "DFT often gives a metal weak moments that the real one lacks, so this one's may not be real."]}, "run_times": {"this_property": ["r²SCAN single point with band energies, 3 runs (8 atoms, 600 k-points, spin-polarised): from 15 s (bands at 153 k-points) to 41 s (bands at 320 k-points) on 16 vCPUs, summing to 81 s.", "BoltzTraP2, band interpolation and Boltzmann transport, 2 runs (8 atoms, 7 bands): 4 s (50 irreducible k-points) and 4 s (153 irreducible k-points) on 4 vCPUs (AMD EPYC).", "Together these used 22 vCPU-minutes."]}}